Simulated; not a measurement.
{"formula": "W6Mo5Fe", "space_group": "P-1", "property": "orbital make-up of the electronic states", "method": {"name": "r²SCAN, with Löwdin's projections of the states", "program": "our DFT code", "known_error": "In our tests on 61 crystals, our DFT code and VASP agreed within 0.05 eV on a centre and 1 point on a share nine times in ten, but another choice of orbitals often changes a share by 10 to 60% of itself, and typically moves a centre by 0.1 eV, or by 0.3 for an early metal's d and 0.7 for a metal's p."}, "notes": ["Our DFT code projects the states on free atoms' orbitals, made orthogonal by Löwdin's method, and our own script averages over energy, so counts and shares are approximate.", "A shell's centre is the mean energy of the middle 80% of its filled states, over all its element's atoms, and its marks are the means around their 10% and 90% points. Its count includes its share of the bonds, so a formally empty shell has one too.", "Energies are from the Fermi level, and states are counted down to −12 eV, or −17 for W 5d and Mo 4d. A shell may have gaps between its marks, so its centre is a mean and needn't be a level. Weight in a distant band can pull a mark far out, and the centre too.", "Densities of states are of both spins, and are converged to about 5%, except beside narrow peaks and in dips. Those at the Fermi level are averaged over about 0.1 eV, so beside a steep edge they take in its tail.", "The rest of the states lies in shells that aren't named, such as most elements' outer s, or in no orbital, as between the atoms. Most metals' empty p shells aren't projected on, so their neighbours' counts and shares take in part of that weight.", "These states are calculated without spin–orbit coupling, which would split W 5d.", "The remaining notes are on the crystal's structure and ground state.", "r²SCAN puts the magnetic metals Cr, Fe and Co too low in energy beside many of their compounds, so one that has been made can seem unstable, most of all where that element is among its competing phases.", "r²SCAN can give a metal moments that are too large, or that the real one lacks, and can choose the wrong order."], "values": {"filled_shells": {"W 5d": {"electrons_per_atom": 4.9, "centre_eV": -3.03, "lower_mark_eV": -5.1, "upper_mark_eV": -1.1}, "Mo 4d": {"electrons_per_atom": 5.2, "centre_eV": -2.95, "lower_mark_eV": -5.1, "upper_mark_eV": -1.0}, "Fe 3d": {"electrons_per_atom": 6.5, "centre_eV": -3.07, "lower_mark_eV": -4.8, "upper_mark_eV": -1.0}}, "states_at_the_fermi_level_per_eV_per_atom": 0.41, "mean_states_per_eV_per_atom_in_ranges_from_the_fermi_level": {"−1.5 to 0 eV": 0.66, "−0.3 to 0 eV": 0.44, "0 to 0.3 eV": 0.51, "0 to 1.5 eV": 0.74}, "shares_at_the_fermi_level_percent": {"W 5d": 38, "Mo 4d": 37, "Fe 3d": 9, "the rest": 17}, "states_at_the_fermi_level_per_eV_per_atom_of_its_element": {"W 5d": 0.31, "Mo 4d": 0.37, "Fe 3d": 0.43}}, "structure": {"cell": {"a": 5.214, "b": 5.449, "c": 6.848, "alpha": 82.47, "beta": 78.04, "gamma": 79.9}, "sites": [["W", "2i", 0.1643, 0.0866, 0.3305], ["W", "2i", 0.166, 0.5832, 0.3321], ["W", "2i", 0.4975, 0.7479, 0.9997], ["Mo", "1a", 0, 0, 0], ["Mo", "2i", 0.3309, 0.169, 0.6691], ["Mo", "2i", 0.333, 0.6671, 0.6672], ["Fe", "1c", 0, 0.5, 0]], "relaxed_in": "r²SCAN", "starting_structure": "a calculated one from the Alexandria database"}, "ground_state": {"method": "r²SCAN", "program": "our DFT code", "energy_above_hull_meV_per_atom": 64, "magnetic_order": "antiferromagnetic"}, "notes_on_the_results": {"notes": ["Within 1.5 eV of the Fermi level the density of states, per eV and atom and averaged over about 0.1 eV, is highest (1.10) at the lower end of that range. Within 1.5 eV of the Fermi level it is lowest (0.41) at −0.05 eV."]}, "run_times": {"this_property": ["Our DFT code, r²SCAN single point with density of states (24 atoms, 140 k-points, 864-point k-mesh for the density of states, spin-polarised): 4.2 min on 16 vCPUs (AMD EPYC)."]}}